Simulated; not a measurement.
{"formula": "Y2Be2SiO7", "space_group": "P-42_1m", "property": "spin–orbit splittings at the band edges", "method": {"name": "r²SCAN with spin–orbit coupling", "program": "dft", "known_error": "In our tests on 11 semiconductors with no atom heavier than tellurium, r²SCAN's split-off energies were typically 5% under the measured ones (in Carrier and Wei, arXiv:cond-mat/0403409), while its gaps are usually too narrow, and its spin splittings have had only one test against measurement (Sakano et al., arXiv:1205.3005)."}, "notes": ["The bands, and so the gap, were made self-consistent with spin–orbit coupling, with no atom moved.", "The remaining notes are on the crystal's structure and ground state.", "The gap in r²SCAN is typically 20 to 30% too narrow, by our tests."], "values": {"r²SCAN_gap_without_the_coupling_eV": 5.91, "r²SCAN_gap_with_the_coupling_eV": 5.91, "valence_top_at": "A", "conduction_bottom_at": "Γ", "valence_spin_splitting_meV": 0, "conduction_spin_splitting_meV": 0, "conduction_spin_splitting_coefficient_α_eV_Å": "under 0.05"}, "structure": {"cell": {"a": 7.285, "c": 4.754}, "sites": [["Y", "4e", 0.1591, 0.6591, 0.4932], ["Be", "4e", 0.3631, 0.8631, 0.0407], ["Si", "2a", 0, 0, 0], ["O", "2c", 0, 0.5, 0.8186], ["O", "4e", 0.3584, 0.8584, 0.7087], ["O", "8f", 0.0814, 0.1626, 0.8007]], "relaxed_in": "r²SCAN", "starting_structure": "a measured one from the Crystallography Open Database"}, "ground_state": {"method": "r²SCAN", "program": "dft", "energy_above_hull_meV_per_atom": 0, "magnetic_order": "none"}, "notes_on_the_results": {"notes": ["Without the coupling, neither edge is a threefold level that lies clear of the other bands, so no split-off energy is given.", "Spins at the valence edge: the band's two branches lie within 1 meV of each other. At A the level is fourfold, or nearly, so no one linear coefficient describes it.", "Spins at the conduction edge: the band's two branches lie within 1 meV of each other. Near Γ they have no splitting that is linear in k, or one with a coefficient under 0.05 eV Å. The fit gives about 0.005, which is too small to be resolved here."]}, "run_times": {"this_property": ["r²SCAN+SOC single point with band energies (24 atoms, 48 k-points, with a search for the band edges over many further k-points): 47 s on 16 vCPUs (AMD EPYC)."]}}